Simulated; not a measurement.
{"formula": "RbHgSnTe3", "space_group": "Cmcm", "property": "Bader charges", "method": {"name": "r²SCAN+rVV10, with Bader's analysis of the density", "program": "our DFT code", "known_error": "In our tests on over 100 crystals, our DFT code's and VASP's mean charges of an element differed by 0.01 e in the median, and by about 0.3 e at most, in perchlorates, where our DFT code's match a calculation with all the electrons."}, "notes": ["A Bader charge is not an oxidation state: in a salt it's usually smaller, and in an alloy it also counts how the atoms share the space.", "Our own script averages the atoms' charges, and gives any maximum of the density on a bond between two like atoms of a non-metal or metalloid to those atoms.", "Electrons between the atoms, as in an electride, count as an atom's unless the density has a maximum there.", "The values leave out spin–orbit coupling."], "values": {"mean_charges_e": {"Rb": 0.79, "Hg": 0.06, "Sn": 0.82, "Te": -0.56}, "mean_basin_volumes_Å3": {"Rb": 28.9, "Hg": 26.3, "Sn": 23.1, "Te": 42.6}}, "structure": {"cell": {"a": 4.475, "b": 15.608, "c": 11.797}, "sites": [["Rb", "4c", 0, 0.2538, 0.25], ["Hg", "4c", 0, 0.5598, 0.25], ["Sn", "4a", 0, 0, 0], ["Te", "4c", 0, 0.9428, 0.25], ["Te", "8f", 0, 0.3655, 0.536]], "relaxed_in": "r²SCAN+rVV10", "starting_structure": "a calculated one from the Open Quantum Materials Database"}, "ground_state": {"method": "r²SCAN+rVV10", "program": "our DFT code", "energy_above_hull_meV_per_atom": 50, "magnetic_order": "none"}, "run_times": {"this_property": ["Our DFT code, r²SCAN+rVV10 single point with Bader charges (12 atoms, 288 k-points): 38 s on 16 vCPUs (Intel Xeon)."]}}